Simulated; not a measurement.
{"material": "Sn(100) on Ru-ended RuSi(111) (caesium chloride structure)", "family": "metal films on silicides and a germanide", "design": {"metal": "Sn(100)", "substrate": "RuSi(111):Ru"}, "interface": "Sn(100) on Ru-ended RuSi(111) (caesium chloride structure)", "metal_structure": "β-tin", "model": "A clean film on a clean face, at 0 K. It is strained to a common cell with at least six of its atoms to a layer, and never to a smaller one or a multiple of that, even where the two lattices match, so it usually meets the face at many different sites. The work of adhesion is the work to part them, or twice the metal's surface energy if that is less. The contact angle follows from it by the Young–Dupré equation.", "method": "r²SCAN+rVV10 with PAW at 450 eV, in the DFT code. The learned potential PET-MAD searched for the face's reconstruction and the film's placing, and DFT relaxed the lowest that it found, with the ceramic's lower half held and the film's outer layers rigid. There is no dipole correction. Each material's crystal and surface energy, and an insulator's band edges, were calculated once beforehand, and aren't among this design's timed runs.", "check_against_measurements": {"summary": "No measurement of wetting was found for these crystals, so the values are unchecked. On insulating oxides and halides, the same method's changes were 0.73 J/m² off, against 0.84 for predicting none.", "properties": {}}, "known_limit": "The work to part is the strained film's, while the metal's surface energy is the unstrained one. The contact angle, the cap on the work of adhesion and any interface energy therefore mix the two, and may be biased where the strain changes the film's area by over 5%, as it does in this cell. The size of that bias wasn't calculated.", "warnings": ["This face's ending names its highest atoms, or an ionic crystal's highest cation, which needn't make up its whole outer plane."], "caution": "Some of these results are doubtful; see the notes after them.", "work_of_adhesion_J_per_m2": 1.19, "work_to_part_J_per_m2": 2.61, "work_to_part_before_sides_relax_J_per_m2": 3.14, "work_to_part_by_PET_MAD_J_per_m2": 2.15, "given_back_as_sides_relax_J_per_m2": {"film": 0.36, "ceramic": 0.18}, "contact_angle_degrees": 0, "metal_surface_energy_J_per_m2": 0.59, "ceramic_surface_energy_mean_of_both_faces_J_per_m2": 2.55, "first_layer_above_highest_ceramic_atom_angstrom": 1.82, "first_layer_to_nearest_ceramic_atom": {"Sn–Ru": {"least_angstrom": 2.63, "mean_angstrom": 2.71, "film_atoms": 10, "film_atoms_near_the_least": 10, "near_means_within_angstrom": 0.35}, "Sn–Si": {"least_angstrom": 2.81, "mean_angstrom": 3.1, "film_atoms": 10, "film_atoms_near_the_least": 8, "near_means_within_angstrom": 0.35}}, "in_the_top_angstrom_of_a_cell_of_the_bare_face": "1 Ru and 1 Si", "area_angstrom2": 87.9, "film_principal_strains": [0.0154, -0.0648], "angle_as_laid_between_film_shortest_in_plane_bond_and_face_shortest_repeat_degrees": 0.0, "k_mesh": [3, 3, 1], "crystals": ["RuSi is indexed in Pm-3m, with a = 2.908 Å, as DFT relaxed it. It started from the Materials Project's entry mp-381, which PET-MAD relaxed first."], "structure_relaxed_by_PET_MAD": {"cell_angstrom": [[-4.113, -7.123, 0.0], [8.225, -7.123, 0.0], [0.0, 0.0, 29.512]], "elements": ["Ru", "Ru", "Ru", "Ru", "Ru", "Ru", "Si", "Si", "Si", "Si", "Si", "Si", "Ru", "Ru", "Ru", "Ru", "Ru", "Ru", "Si", "Si", "Si", "Si", "Si", "Si", "Ru", "Ru", "Ru", "Ru", "Ru", "Ru", "Si", "Si", "Si", "Si", "Si", "Si", "Ru", "Ru", "Ru", "Ru", "Ru", "Ru", "Si", "Si", "Si", "Si", "Si", "Si", "Ru", "Ru", "Ru", "Ru", "Ru", "Ru", "Si", "Si", "Si", "Si", "Si", "Si", "Sn", "Sn", "Sn", "Sn", "Sn", "Sn", "Sn", "Sn", "Sn", "Sn", "Sn", "Sn", "Sn", "Sn", "Sn", "Sn", "Sn", "Sn", "Sn", "Sn", "Sn", "Sn", "Sn", "Sn", "Sn", "Sn", "Sn", "Sn", "Sn", "Sn", "Sn", "Sn", "Sn", "Sn", "Sn", "Sn", "Sn", "Sn", "Sn", "Sn"], "positions_angstrom": [[-2.065, -6.016, 12.8], [4.247, -9.533, 12.91], [1.955, -5.881, 12.953], [0.084, -2.428, 12.908], [6.116, -5.802, 13.033], [-0.029, -9.499, 12.927], [2.044, -10.626, 12.178], [0.011, -7.171, 12.103], [6.22, -10.699, 12.111], [4.099, -7.11, 12.191], [2.092, -3.569, 12.047], [8.143, -7.138, 12.206], [4.095, -11.879, 11.235], [2.085, -8.3, 11.266], [-0.017, -4.753, 11.192], [6.193, -8.277, 11.264], [4.096, -4.769, 11.234], [-2.062, -8.333, 11.183], [-2.072, -5.946, 10.42], [4.109, -9.496, 10.483], [2.063, -5.94, 10.503], [-0.002, -2.367, 10.479], [6.169, -5.934, 10.535], [0.002, -9.5, 10.49], [2.05, -10.677, 9.612], [0.02, -7.132, 9.587], [-2.073, -3.544, 9.6], [4.121, -7.133, 9.6], [2.058, -3.578, 9.566], [-0.013, 0.008, 9.586], [4.113, -11.872, 8.771], [2.056, -8.311, 8.771], [0.0, -4.749, 8.771], [6.169, -8.311, 8.771], [4.113, -4.749, 8.771], [-2.056, -8.311, 8.771], [-2.056, -5.936, 7.965], [4.113, -9.498, 7.965], [2.056, -5.936, 7.965], [0.0, -2.374, 7.965], [6.169, -5.936, 7.965], [0.0, -9.498, 7.965], [2.057, -10.685, 7.002], [0.0, -7.124, 7.002], [-2.056, -3.562, 7.002], [4.113, -7.124, 7.002], [2.057, -3.562, 7.002], [0.0, -0.0, 7.002], [4.113, -11.873, 6.351], [2.057, -8.311, 6.351], [0.0, -4.749, 6.351], [6.169, -8.311, 6.351], [4.113, -4.749, 6.351], [-2.056, -8.311, 6.351], [-2.056, -5.936, 5.5], [4.113, -9.498, 5.5], [2.057, -5.936, 5.5], [0.0, -2.375, 5.5], [6.169, -5.936, 5.5], [0.0, -9.498, 5.5], [3.829, -19.082, 14.337], [8.999, -14.817, 14.806], [9.49, -17.994, 14.908], [10.865, -20.938, 15.564], [2.301, -16.476, 14.76], [5.592, -14.973, 14.693], [6.458, -17.792, 14.81], [7.893, -20.508, 14.877], [7.592, -23.29, 15.47], [8.469, -26.121, 14.214], [4.669, -12.202, 17.411], [5.524, -14.991, 17.91], [6.278, -17.874, 17.9], [7.188, -20.685, 18.106], [8.056, -23.708, 18.24], [3.508, -18.888, 17.272], [4.408, -21.687, 17.809], [9.267, -17.472, 18.089], [10.107, -20.338, 18.283], [2.785, -16.203, 18.215], [3.866, -19.949, 21.079], [8.801, -15.675, 21.079], [9.624, -18.524, 21.079], [10.446, -21.374, 21.079], [3.044, -17.1, 21.079], [5.305, -14.25, 21.079], [6.128, -17.1, 21.079], [6.95, -19.949, 21.079], [7.773, -22.799, 21.079], [8.596, -25.648, 21.079], [4.688, -12.113, 24.012], [5.511, -14.963, 24.012], [6.334, -17.812, 24.012], [7.156, -20.662, 24.012], [7.979, -23.511, 24.012], [3.66, -19.237, 24.012], [4.483, -22.086, 24.012], [9.418, -17.812, 24.012], [10.241, -20.662, 24.012], [2.838, -16.388, 24.012]]}, "structure_relaxed_by_DFT": {"cell_angstrom": [[-4.113, -7.123, 0.0], [8.225, -7.123, 0.0], [0.0, 0.0, 29.512]], "elements": ["Ru", "Ru", "Ru", "Ru", "Ru", "Ru", "Si", "Si", "Si", "Si", "Si", "Si", "Ru", "Ru", "Ru", "Ru", "Ru", "Ru", "Si", "Si", "Si", "Si", "Si", "Si", "Ru", "Ru", "Ru", "Ru", "Ru", "Ru", "Si", "Si", "Si", "Si", "Si", "Si", "Ru", "Ru", "Ru", "Ru", "Ru", "Ru", "Si", "Si", "Si", "Si", "Si", "Si", "Ru", "Ru", "Ru", "Ru", "Ru", "Ru", "Si", "Si", "Si", "Si", "Si", "Si", "Sn", "Sn", "Sn", "Sn", "Sn", "Sn", "Sn", "Sn", "Sn", "Sn", "Sn", "Sn", "Sn", "Sn", "Sn", "Sn", "Sn", "Sn", "Sn", "Sn", "Sn", "Sn", "Sn", "Sn", "Sn", "Sn", "Sn", "Sn", "Sn", "Sn", "Sn", "Sn", "Sn", "Sn", "Sn", "Sn", "Sn", "Sn", "Sn", "Sn"], "positions_angstrom": [[-2.072, -5.982, 12.765], [4.24, -9.572, 12.882], [1.964, -5.87, 12.954], [0.101, -2.438, 12.888], [6.134, -5.792, 13.003], [-0.08, -9.459, 12.933], [2.024, -10.613, 12.162], [0.005, -7.148, 12.104], [6.227, -10.694, 12.096], [4.106, -7.122, 12.212], [2.09, -3.573, 12.028], [8.147, -7.146, 12.199], [4.086, -11.889, 11.208], [2.076, -8.297, 11.269], [-0.015, -4.752, 11.18], [6.194, -8.28, 11.26], [4.101, -4.762, 11.237], [-2.069, -8.324, 11.172], [-2.076, -5.942, 10.396], [4.1, -9.498, 10.463], [2.065, -5.94, 10.486], [-0.0, -2.366, 10.456], [6.172, -5.936, 10.503], [0.003, -9.495, 10.48], [2.041, -10.667, 9.62], [0.022, -7.136, 9.594], [-2.072, -3.537, 9.6], [4.122, -7.135, 9.62], [2.065, -3.579, 9.572], [-0.015, 0.001, 9.576], [4.113, -11.872, 8.771], [2.056, -8.311, 8.771], [0.0, -4.749, 8.771], [6.169, -8.311, 8.771], [4.113, -4.749, 8.771], [-2.056, -8.311, 8.771], [-2.056, -5.936, 7.965], [4.113, -9.498, 7.965], [2.056, -5.936, 7.965], [0.0, -2.374, 7.965], [6.169, -5.936, 7.965], [0.0, -9.498, 7.965], [2.057, -10.685, 7.002], [0.0, -7.124, 7.002], [-2.056, -3.562, 7.002], [4.113, -7.124, 7.002], [2.057, -3.562, 7.002], [0.0, -0.0, 7.002], [4.113, -11.873, 6.351], [2.057, -8.311, 6.351], [0.0, -4.749, 6.351], [6.169, -8.311, 6.351], [4.113, -4.749, 6.351], [-2.056, -8.311, 6.351], [-2.056, -5.936, 5.5], [4.113, -9.498, 5.5], [2.057, -5.936, 5.5], [0.0, -2.375, 5.5], [6.169, -5.936, 5.5], [0.0, -9.498, 5.5], [3.818, -19.109, 14.349], [9.093, -14.826, 14.812], [9.477, -17.99, 14.886], [10.838, -20.957, 15.547], [2.303, -16.463, 14.706], [5.778, -15.048, 14.544], [6.462, -17.88, 14.82], [7.931, -20.512, 14.891], [7.573, -23.299, 15.418], [8.486, -26.147, 14.274], [4.705, -12.146, 17.422], [5.532, -14.979, 17.612], [6.274, -17.842, 17.881], [7.208, -20.65, 18.017], [8.042, -23.633, 18.168], [3.539, -18.927, 17.278], [4.427, -21.698, 17.815], [9.277, -17.476, 18.028], [10.143, -20.323, 18.224], [2.792, -16.203, 18.077], [3.858, -19.934, 20.977], [8.793, -15.66, 20.977], [9.615, -18.509, 20.977], [10.438, -21.358, 20.977], [3.035, -17.084, 20.977], [5.297, -14.235, 20.977], [6.12, -17.084, 20.977], [6.942, -19.934, 20.977], [7.765, -22.783, 20.977], [8.587, -25.632, 20.977], [4.68, -12.098, 23.911], [5.503, -14.947, 23.911], [6.325, -17.797, 23.911], [7.148, -20.646, 23.911], [7.97, -23.495, 23.911], [3.652, -19.221, 23.911], [4.474, -22.071, 23.911], [9.41, -17.797, 23.911], [10.232, -20.646, 23.911], [2.829, -16.372, 23.911]]}, "work_of_adhesion_is_capped": "The calculated work to part is larger than the metal's own work of cohesion, so the work of adhesion is the latter. The work to part is the interface's, and a margin of under about 0.1 J/m² doesn't settle which would break first.", "notes_on_the_results": {"warnings": ["The first layer's atoms have moved sideways against one another by 0.8 Å in rms, so that layer has turned or rearranged under the rest of the film, and the results are for that structure. In PET-MAD this placing takes 2.15 J/m² to part, against a median of 2.15 for all 16.", "The ceramic's top, from which the height is taken, is at its highest Ru, and 0.22 Å above the bare face's. Of the atoms in its outer 1 Å, 5 of 6 Ru have risen by 0.10 to 0.22 Å and 1 of 6 Si has sunk by 0.12 Å. The rest have kept their heights within 0.1 Å."]}, "run_times": ["search of a film's placings with PET-MAD (100 atoms): 99 s on 16 vCPUs (AMD EPYC).", "r²SCAN+rVV10 relaxation of a slab, 5 runs (40 to 100 atoms): 32 to 459 s each on 16 vCPUs (AMD EPYC, Intel Xeon)."]}